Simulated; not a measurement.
{"formula": "TlAgTiF6", "space_group": "P3", "property": "effective masses", "method": {"name": "r²SCAN without spin–orbit coupling or phonons, as the bare bands' conductivity masses, averaged over each edge's carriers at 300 K", "program": "The DFT code and BoltzTraP2 26.3.1"}, "notes": ["A carrier's mass is the harmonic mean over directions.", "The distance to the next band is the least at one k-point, among the states within 0.1 eV of the edge.", "A density-of-states mass gives the effective density of states at 300 K, and can lie under the conductivity mass where a band isn't parabolic.", "Spin–orbit coupling on its heavy atoms can change the masses markedly.", "Values are capped at 50 mₑ. A heavier mass is only rough, and the interpolation's noise can make it far too light.", "Coordinates of k are in the reciprocal axes of the conventional cell.", "The remaining notes are on the crystal's structure and ground state.", "r²SCAN puts Cu's and Ag's filled d levels too high, so such a compound's gap is typically 1 to 2 eV too narrow, and can close.", "With spin–orbit coupling a gap in r²SCAN is usually too narrow, so it needn't be nearer the real one than the gap without."], "caution": "Some of these results are doubtful; see the notes after them.", "values": {"electron_mass_mₑ": 15, "electron_masses_by_direction_mₑ": {"in the ab plane": 10, "along c": "over 50"}, "electron_density_of_states_mass_mₑ": 10, "effective_density_of_conduction_states_at_300_K_per_cm3": 8e+20, "conduction_bottom_at": "A", "distance_to_the_next_conduction_band_eV": 0.02, "hole_mass_mₑ": 26, "hole_masses_by_direction_mₑ": {"in the ab plane": 19, "along c": "over 50"}, "hole_density_of_states_mass_mₑ": 32, "effective_density_of_valence_states_at_300_K_per_cm3": 4.6e+21, "valence_top_at": "near k = (0.52, −0.11, 0.23)", "distance_to_the_next_valence_band_eV": 0.0}, "structure": {"cell": {"a": 5.771, "c": 5.048}, "sites": [["Tl", "1a", 0, 0, 0], ["Ag", "1b", "1/3", "2/3", 0.4613], ["Ti", "1c", "2/3", "1/3", 0.6073], ["F", "3d", 0.3711, 0.2671, 0.3932], ["F", "3d", 0.4694, 0.0293, 0.8154]], "relaxed_in": "r²SCAN", "starting_structure": "a calculated one from the Alexandria database"}, "ground_state": {"method": "r²SCAN", "program": "dft", "energy_above_hull_meV_per_atom": 26, "magnetic_order": "none"}, "notes_on_the_results": {"notes": ["Electrons, whose edge lies at A: 10.4 mₑ in the ab plane and 76 along c, with a harmonic mean of 14.6. Their density-of-states mass, with all bands and valleys, is 10.1 mₑ. At the edge's own wavevector, the next band lies 0.12 eV higher. Among the states within 0.1 eV of the edge, that vertical distance falls to about 0.02 eV.", "The valence band comes within 0.02 eV of its top at a point near k = (0.52, −0.11, 0.25) too.", "Holes, whose edge lies at a point near k = (0.52, −0.11, 0.23): 19.1 mₑ in the ab plane and 93 along c, with a harmonic mean of 26.0. Their band comes within 0.02 eV of that edge at a point near k = (0.52, −0.11, 0.25). Their density-of-states mass, with all bands and valleys, is 32.4 mₑ. At the edge's own wavevector, the next band lies 0.11 eV lower. Among the states within 0.1 eV of the edge, that vertical distance falls to zero.", "HSE06 puts the valence top near k = (0.5, −0.25, 0.25), so the holes' masses may differ from these.", "The remaining notes are on the crystal's structure and ground state.", "The crystal's relaxation began in space group P1 with 9 atoms in the primitive cell, and ended within 0.03 Å of the higher symmetry of space group P3."], "on_the_method": {"known_error": "We have no test on bands as narrow as its electrons' and holes', whose masses depend strongly on the functional, and whose real carriers often hop as small polarons."}}, "run_times": {"this_property": ["r²SCAN single point with band energies, 4 runs (9 atoms, 64 k-points): from 10 s to 29 s (both of those: bands at 320 k-points) on 16 vCPUs, summing to 75 s.", "r²SCAN single point with band energies (9 atoms, 64 k-points, bands at 1 k-point): 17 s on 4 vCPUs (Intel Xeon).", "BoltzTraP2, band interpolation and Boltzmann transport (9 atoms, 8 bands, 439 irreducible k-points): 11 s on 4 vCPUs (Intel Xeon).", "Together these used 22 vCPU-minutes."]}}